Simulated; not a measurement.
{"formula": "Ba5Ti2N6", "space_group": "P-1", "property": "phonon spectrum", "method": {"name": "harmonic phonons by finite displacements in r²SCAN", "program": "The DFT code for the forces and phonopy 4.13 for the interpolation, with our own scripts for the force constants and sums", "known_error": "In our tests of r²SCAN on insulators without moments, the highest optical frequency at Γ, without any longitudinal shift, was typically 1.3% from the measured one (91 crystals) and the entropy at 298 K 1.2% (62), with nine in ten within about 6 and 4%, but one soft polar mode was 30% too low."}, "notes": ["The force constants are from frozen waves at 8 distinct wavevectors, on a superlattice that is at least 13 Å across.", "The LO–TO splitting is from Born charges and ε∞ found by perturbation theory with r²SCAN.", "The sums over the modes are given whether or not the crystal survives to each temperature, and leave out anharmonicity and thermal expansion.", "An instability between the calculated wavevectors could be missed, as could a weak one to a uniform strain.", "The Debye temperature is that of a Debye spectrum with the same mean frequency, and can lie far from the usual one, which rests on the sound waves.", "The dispersion's lines are in the reciprocal axes of the conventional cell, and run from Γ up to the wave that doubles the primitive cell. A point with * is interpolated, which is least sure for the lowest branches, and can make a real mode imaginary. At ζ = 0 the longitudinal modes have their shift for that direction.", "Wavevectors q are in the reciprocal axes of the conventional cell.", "The remaining notes are on the crystal's structure and ground state.", "The gap in r²SCAN is typically 20 to 30% too narrow, by our tests."], "values": {"has_imaginary_modes": false, "highest_frequency_cm-1": 783, "optical_frequencies_at_gamma_cm-1": [52, 52, 55, 60, 65, 68, 71, 72, 75, 77, 78, 85, 87, 90, 91, 93, 96, 98, 105, 110, 111, 115, 117, 124, 124, 127, 132, 140, 147, 147, 153, 162, 165, 180, 184, 193, 200, 202, 220, 230, 238, 248, 254, 265, 276, 279, 288, 298, 302, 325, 331, 337, 340, 351, 357, 376, 380, 389, 415, 429, 435, 460, 484, 565, 580, 592, 594, 596, 605, 625, 627, 719, 749, 758, 779], "frequencies_at_zone_boundary_cm-1": {"q = (0, 1/2, 0)": [31, 39, 44, 51, 52, 54, 55, 64, 70, 72, 76, 76, 77, 79, 84, 90, 90, 92, 95, 95, 101, 103, 103, 109, 115, 120, 121, 122, 123, 135, 137, 150, 151, 161, 163, 174, 184, 190, 193, 201, 206, 214, 229, 233, 252, 266, 269, 278, 279, 288, 298, 309, 322, 338, 345, 346, 358, 365, 380, 386, 400, 408, 420, 425, 463, 481, 573, 583, 583, 597, 606, 612, 662, 667, 714, 747, 766, 780], "q = (0, 1/2, 1/2)": [35, 38, 42, 47, 48, 58, 65, 66, 66, 66, 70, 72, 73, 85, 85, 86, 89, 93, 95, 99, 101, 106, 110, 111, 115, 116, 122, 122, 130, 131, 141, 143, 146, 156, 159, 172, 173, 178, 196, 204, 220, 233, 235, 236, 242, 259, 274, 274, 275, 294, 301, 301, 311, 341, 342, 346, 349, 371, 384, 390, 403, 413, 422, 431, 459, 474, 576, 581, 584, 596, 597, 618, 665, 674, 716, 750, 763, 782], "q = (1/2, 1/2, 1/2)": [35, 45, 54, 55, 60, 63, 68, 68, 70, 73, 75, 75, 78, 82, 88, 89, 92, 92, 94, 98, 98, 99, 112, 112, 116, 116, 123, 124, 127, 132, 138, 145, 148, 155, 163, 171, 179, 185, 197, 198, 212, 214, 228, 240, 245, 259, 262, 270, 282, 283, 284, 297, 310, 337, 345, 348, 363, 374, 387, 388, 392, 413, 420, 438, 461, 475, 570, 577, 587, 589, 610, 613, 658, 672, 719, 750, 762, 783], "q = (1/2, 0, 1/2)": [38, 44, 50, 52, 57, 59, 63, 70, 71, 71, 72, 78, 78, 80, 84, 86, 91, 94, 96, 100, 101, 104, 107, 109, 113, 118, 120, 128, 130, 130, 142, 147, 149, 149, 164, 167, 183, 190, 198, 203, 209, 220, 233, 240, 247, 257, 261, 269, 269, 286, 293, 304, 319, 336, 344, 352, 358, 362, 372, 386, 396, 413, 426, 435, 456, 485, 571, 578, 584, 597, 618, 620, 627, 681, 718, 753, 760, 780], "q = (0, 0, 1/2)": [38, 40, 44, 45, 56, 56, 57, 63, 64, 70, 74, 76, 78, 80, 82, 88, 90, 91, 94, 95, 98, 102, 107, 111, 115, 117, 119, 126, 131, 133, 138, 145, 156, 156, 162, 175, 181, 197, 202, 205, 207, 227, 229, 230, 251, 261, 266, 270, 283, 289, 294, 301, 317, 332, 335, 347, 354, 359, 392, 398, 403, 404, 427, 435, 451, 485, 565, 582, 588, 591, 612, 617, 622, 703, 723, 753, 758, 778], "q = (1/2, 1/2, 0)": [40, 48, 53, 57, 57, 60, 61, 68, 68, 72, 74, 75, 78, 79, 84, 85, 88, 90, 96, 100, 104, 105, 107, 108, 113, 117, 123, 124, 133, 134, 142, 145, 150, 163, 165, 175, 179, 182, 197, 204, 207, 215, 220, 233, 252, 255, 268, 275, 282, 288, 291, 294, 302, 336, 348, 361, 364, 367, 377, 390, 395, 413, 420, 425, 459, 488, 569, 578, 587, 599, 603, 610, 659, 667, 717, 751, 766, 780], "q = (1/2, 0, 0)": [43, 44, 51, 53, 58, 58, 63, 68, 69, 71, 71, 74, 80, 80, 82, 86, 88, 90, 95, 99, 100, 103, 110, 112, 112, 115, 122, 126, 129, 132, 135, 149, 150, 153, 166, 170, 186, 189, 197, 197, 215, 220, 221, 233, 247, 260, 267, 272, 275, 293, 295, 303, 310, 329, 341, 347, 362, 366, 387, 389, 393, 400, 428, 446, 456, 490, 576, 581, 583, 589, 602, 607, 622, 695, 730, 749, 758, 779]}, "dispersion_cm-1": {"(ζ, 0, 0)": {"ζ = 0": [0, 0, 0, 52, 54, 55, 60, 65, 68, 71, 74, 75, 77, 78, 85, 88, 90, 92, 93, 96, 98, 105, 111, 111, 116, 117, 124, 125, 130, 132, 145, 147, 150, 153, 163, 165, 180, 193, 195, 202, 216, 227, 238, 245, 248, 255, 266, 279, 280, 288, 298, 302, 328, 331, 337, 340, 351, 358, 377, 380, 389, 415, 430, 435, 464, 484, 580, 584, 592, 595, 596, 605, 627, 709, 719, 750, 758, 779], "ζ = 1/4*": [31, 34, 43, 49, 55, 60, 63, 65, 70, 72, 74, 75, 79, 81, 84, 86, 89, 90, 93, 96, 101, 103, 105, 109, 114, 119, 120, 126, 127, 131, 141, 149, 151, 152, 163, 171, 180, 190, 196, 198, 214, 221, 235, 236, 248, 258, 268, 274, 281, 286, 298, 300, 319, 330, 340, 352, 355, 368, 371, 387, 392, 404, 426, 440, 460, 491, 578, 583, 586, 591, 602, 606, 623, 701, 726, 749, 757, 779], "ζ = 1/2": [43, 44, 51, 53, 58, 58, 63, 68, 69, 71, 71, 74, 80, 80, 82, 86, 88, 90, 95, 99, 100, 103, 110, 112, 112, 115, 122, 126, 129, 132, 135, 149, 150, 153, 166, 170, 186, 189, 197, 197, 215, 220, 221, 233, 247, 260, 267, 272, 275, 293, 295, 303, 310, 329, 341, 347, 362, 366, 387, 389, 393, 400, 428, 446, 456, 490, 576, 581, 583, 589, 602, 607, 622, 695, 730, 749, 758, 779]}, "(0, ζ, 0)": {"ζ = 0": [0, 0, 0, 52, 52, 55, 60, 65, 68, 71, 73, 75, 77, 78, 85, 87, 90, 92, 95, 96, 98, 105, 111, 111, 116, 117, 124, 124, 128, 132, 140, 147, 153, 161, 165, 177, 180, 193, 194, 202, 210, 220, 234, 238, 248, 260, 272, 278, 279, 288, 298, 303, 326, 331, 340, 342, 351, 359, 377, 380, 389, 419, 431, 435, 462, 484, 577, 580, 592, 596, 603, 624, 627, 680, 719, 749, 763, 779], "ζ = 1/4*": [23, 26, 36, 48, 52, 59, 61, 63, 66, 70, 71, 75, 78, 82, 84, 86, 89, 90, 95, 98, 99, 104, 109, 111, 117, 117, 120, 124, 126, 135, 138, 148, 152, 161, 167, 174, 180, 192, 194, 199, 210, 215, 230, 239, 249, 265, 270, 273, 282, 292, 298, 304, 321, 336, 342, 346, 354, 364, 376, 386, 390, 414, 425, 432, 462, 482, 575, 580, 588, 597, 604, 615, 644, 677, 717, 748, 765, 779], "ζ = 1/2": [31, 39, 44, 51, 52, 54, 55, 64, 70, 72, 76, 76, 77, 79, 84, 90, 90, 92, 95, 95, 101, 103, 103, 109, 115, 120, 121, 122, 123, 135, 137, 150, 151, 161, 163, 174, 184, 190, 193, 201, 206, 214, 229, 233, 252, 266, 269, 278, 279, 288, 298, 309, 322, 338, 345, 346, 358, 365, 380, 386, 400, 408, 420, 425, 463, 481, 573, 583, 583, 597, 606, 612, 662, 667, 714, 747, 766, 780]}, "(0, 0, ζ)": {"ζ = 0": [0, 0, 0, 52, 52, 55, 60, 66, 68, 71, 73, 75, 77, 78, 85, 87, 90, 91, 93, 96, 98, 105, 110, 111, 115, 117, 124, 124, 128, 132, 140, 147, 152, 153, 165, 180, 184, 193, 200, 202, 207, 224, 232, 238, 248, 255, 266, 279, 280, 288, 298, 304, 326, 331, 337, 340, 351, 358, 380, 385, 389, 416, 435, 435, 461, 484, 565, 580, 592, 596, 600, 617, 627, 707, 719, 753, 758, 779], "ζ = 1/4*": [21, 25, 38, 47, 50, 56, 58, 63, 67, 70, 73, 77, 78, 79, 83, 87, 90, 91, 92, 97, 101, 103, 107, 111, 114, 116, 124, 127, 128, 132, 139, 146, 153, 156, 164, 176, 182, 197, 202, 205, 206, 224, 227, 235, 250, 257, 266, 272, 286, 294, 295, 299, 319, 333, 336, 344, 352, 358, 385, 389, 394, 415, 428, 436, 457, 484, 565, 581, 589, 593, 606, 619, 624, 705, 721, 753, 758, 779], "ζ = 1/2": [38, 40, 44, 45, 56, 56, 57, 63, 64, 70, 74, 76, 78, 80, 82, 88, 90, 91, 94, 95, 98, 102, 107, 111, 115, 117, 119, 126, 131, 133, 138, 145, 156, 156, 162, 175, 181, 197, 202, 205, 207, 227, 229, 230, 251, 261, 266, 270, 283, 289, 294, 301, 317, 332, 335, 347, 354, 359, 392, 398, 403, 404, 427, 435, 451, 485, 565, 582, 588, 591, 612, 617, 622, 703, 723, 753, 758, 778]}}, "density_of_states": {"bin_width_cm-1": 40, "percent_of_modes": [2, 15, 17, 10, 7, 6, 6, 6, 5, 5, 4, 2, 1, 0, 5, 3, 1, 2, 2, 2]}, "mean_frequency_cm-1": 265, "mean_frequency_by_element_cm-1": {"Ba": 95, "Ti": 348, "N": 379}, "debye_temperature_of_the_mean_frequency_K": 509, "widest_gap_cm-1": 72, "branch_groups": [{"branches": 66, "range_cm-1": [0, 492], "kinetic_energy_percent": {"Ba": 45, "N": 40, "Ti": 14}}, {"branches": 9, "range_cm-1": [564, 730], "kinetic_energy_percent": {"N": 74, "Ti": 26}}, {"branches": 2, "range_cm-1": [747, 766], "kinetic_energy_percent": {"N": 94}}, {"branches": 1, "range_cm-1": [778, 783], "kinetic_energy_percent": {"N": 99}}], "zero_point_energy_meV_per_atom": 49.3, "vibrational_free_energy_meV_per_atom": {"50 K": 49, "100 K": 45, "200 K": 28, "298 K": 3, "600 K": -115, "1000 K": -328}, "vibrational_entropy_J_per_K_mol_atoms": {"50 K": 3.9, "100 K": 10.5, "200 K": 21.1, "298 K": 29.0, "600 K": 44.7, "1000 K": 57.1}, "isochoric_heat_capacity_J_per_K_mol_atoms": {"50 K": 6.7, "100 K": 12.4, "200 K": 18.2, "298 K": 21.0, "600 K": 23.7, "1000 K": 24.5}, "isochoric_specific_heat_at_298_K_J_per_g_K": 0.315, "mean_on_site_force_constant_N_per_m": {"Ba": 90, "Ti": 431, "N": 151}, "rms_displacement_along_one_axis_at_298_K_Å": {"Ba": 0.101, "Ti": 0.076, "N": 0.116}, "rms_displacement_along_one_axis_at_0_K_Å": {"Ba": 0.039, "Ti": 0.039, "N": 0.067}, "rms_displacement_by_axis_at_298_K_Å": {"Ba": {"a": 0.101, "b": 0.099, "c": 0.099}, "Ti": {"a": 0.078, "b": 0.07, "c": 0.077}, "N": {"a": 0.12, "b": 0.111, "c": 0.114}}}, "structure": {"cell": {"a": 6.546, "b": 9.455, "c": 9.835, "alpha": 106.36, "beta": 101.71, "gamma": 108.93}, "sites": [["Ba", "2i", 0.0369, 0.224, 0.047], ["Ba", "2i", 0.1588, 0.3626, 0.446], ["Ba", "2i", 0.1934, 0.4834, 0.8593], ["Ba", "2i", 0.2071, 0.9464, 0.3973], ["Ba", "2i", 0.4248, 0.0906, 0.8753], ["Ti", "2i", 0.4452, 0.6529, 0.3081], ["Ti", "2i", 0.469, 0.7426, 0.7081], ["N", "2i", 0.2331, 0.7453, 0.795], ["N", "2i", 0.2432, 0.6623, 0.1491], ["N", "2i", 0.2548, 0.1986, 0.6659], ["N", "2i", 0.2632, 0.0665, 0.1767], ["N", "2i", 0.3746, 0.7175, 0.4964], ["N", "2i", 0.4557, 0.4369, 0.2734]], "relaxed_in": "r²SCAN", "starting_structure": "a calculated one from the Materials Project"}, "ground_state": {"method": "r²SCAN", "program": "dft", "energy_above_hull_meV_per_atom": 0, "magnetic_order": "none"}, "notes_on_the_results": {"notes": ["The optical frequencies at Γ are without the shift of the longitudinal modes, which takes none above the highest.", "The zone's boundary is listed only where a wave doubles the cell. The softest mode there has 80% of its kinetic energy on Ba and 16% on N. N moves furthest."]}, "run_times": {"this_property": ["r²SCAN single point, 352 runs: from 17 s (26 atoms, 64 k-points) to 85 s (52 atoms, 32 k-points) on 16 vCPUs, summing to 4.4 h.", "r²SCAN DFPT permittivity and Born charges with their ground state (26 atoms, 36 k-points, further k-points of its own for the field's response): 6 s on one H100 GPU.", "phonopy, phonon spectrum and thermal properties from given force constants (26 atoms): 10 s on 4 vCPUs (AMD EPYC).", "phonopy, phonon density of states from given force constants (26 atoms): 4 s on 4 vCPUs (AMD EPYC).", "phonopy, phonon dispersion from given force constants (26 atoms): 2 s on 4 vCPUs (AMD EPYC).", "Together these used 70 vCPU-hours and 6 s of an H100."]}}